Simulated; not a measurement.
{"formula": "BaBe(PO4)F", "space_group": "Cc", "property": "Raman spectrum", "method": {"name": "harmonic modes at Γ, from force constants, Born charges and Raman tensors by perturbation theory in r²SCAN, with Placzek's formula for a powder's areas at 532 nm and 300 K, off resonance", "program": "The DFT code, with our own scripts for the modes, their symmetries and their areas", "known_error": "In our tests on 40 insulators, half of 110 measured Raman lines were met within 1.4%, and nine in ten within 7%; the line of largest area was the one that is measured strongest in 8 of 10 crystals (whose spectra we took from memory), and no efficiency was set against a measured one."}, "notes": ["Strongest means of largest area. Widths aren't calculated, and a narrow line may stand taller.", "Only a few kinds of bond are examined in naming a mode's motion, so it may also stretch others.", "Stability away from Γ wasn't calculated.", "The remaining notes are on the crystal's structure and ground state.", "The gap in r²SCAN is typically 20 to 30% too narrow, by our tests."], "values": {"lines_allowed_by_symmetry": 45, "strongest_line_cm-1": 986, "strongest_line_percent_of_area": 34, "strongest_line_efficiency_1e-9_per_cm_per_sr": 33, "total_efficiency_1e-9_per_cm_per_sr": 99, "lines": [{"frequency_cm-1": 70, "symmetry": "A″", "area_percent_of_strongest": 9, "kinetic_energy_and_motion": "O 41%, Ba 38%"}, {"frequency_cm-1": 72, "symmetry": "A′", "area_percent_of_strongest": 5, "kinetic_energy_and_motion": "Ba 87%"}, {"frequency_cm-1": 85, "symmetry": "A″", "area_percent_of_strongest": 3, "kinetic_energy_and_motion": "Ba 88%"}, {"frequency_cm-1": 96, "symmetry": "A′", "area_percent_of_strongest": 6, "kinetic_energy_and_motion": "Ba 57%, O 24%"}, {"frequency_cm-1": 100, "symmetry": "A″", "area_percent_of_strongest": 3, "kinetic_energy_and_motion": "Ba 47%, O 35%"}, {"frequency_cm-1": 116, "symmetry": "A′", "area_percent_of_strongest": 3, "kinetic_energy_and_motion": "Ba 45%, O 34%"}, {"frequency_cm-1": 122, "symmetry": "A″", "area_percent_of_strongest": 4, "kinetic_energy_and_motion": "Ba 65%, O 22%"}, {"frequency_cm-1": 135, "symmetry": "A′", "area_percent_of_strongest": 6, "kinetic_energy_and_motion": "O 51%, F 24%, P 22%"}, {"frequency_cm-1": 175, "symmetry": "A″", "area_percent_of_strongest": 3, "kinetic_energy_and_motion": "F 52%, O 40%"}, {"frequency_cm-1": 187, "symmetry": "A′", "area_percent_of_strongest": 2, "kinetic_energy_and_motion": "O 76%, F 15%"}, {"frequency_cm-1": 188, "symmetry": "A″", "area_percent_of_strongest": 2, "kinetic_energy_and_motion": "O 59%, F 32%"}, {"frequency_cm-1": 201, "symmetry": "A′", "area_percent_of_strongest": 7, "kinetic_energy_and_motion": "F 49%, O 46%"}, {"frequency_cm-1": 226, "symmetry": "A″", "area_percent_of_strongest": 15, "kinetic_energy_and_motion": "O 56%, F 35%"}, {"frequency_cm-1": 226, "symmetry": "A′", "area_percent_of_strongest": 12, "kinetic_energy_and_motion": "F 47%, O 43%"}, {"frequency_cm-1": 246, "symmetry": "A″", "area_percent_of_strongest": 1, "kinetic_energy_and_motion": "O 56%, F 37%"}, {"frequency_cm-1": 262, "symmetry": "A′", "area_percent_of_strongest": 9, "kinetic_energy_and_motion": "O 68%, F 23%"}, {"frequency_cm-1": 290, "symmetry": "A′", "area_percent_of_strongest": 2, "kinetic_energy_and_motion": "O 53%, F 38%"}, {"frequency_cm-1": 299, "symmetry": "A″", "area_percent_of_strongest": "<1", "kinetic_energy_and_motion": "O 45%, F 27%, P 22%"}, {"frequency_cm-1": 328, "symmetry": "A″", "area_percent_of_strongest": 1, "kinetic_energy_and_motion": "O 71%"}, {"frequency_cm-1": 359, "symmetry": "A″", "area_percent_of_strongest": 2, "kinetic_energy_and_motion": "O 53%, F 34%"}, {"frequency_cm-1": 399, "symmetry": "A′", "area_percent_of_strongest": 11, "kinetic_energy_and_motion": "O 56%, F 24%"}, {"frequency_cm-1": 436, "symmetry": "A′", "area_percent_of_strongest": 4, "kinetic_energy_and_motion": "O 74%"}, {"frequency_cm-1": 455, "symmetry": "A′", "area_percent_of_strongest": 12, "kinetic_energy_and_motion": "O 85%"}, {"frequency_cm-1": 464, "symmetry": "A″", "area_percent_of_strongest": 12, "kinetic_energy_and_motion": "O 78%"}, {"frequency_cm-1": 491, "symmetry": "A″", "area_percent_of_strongest": "<1", "kinetic_energy_and_motion": "O 79%"}, {"frequency_cm-1": 534, "symmetry": "A″", "area_percent_of_strongest": 1, "kinetic_energy_and_motion": "O 62%, Be 21%"}, {"frequency_cm-1": 563, "symmetry": "A″", "area_percent_of_strongest": "<1", "kinetic_energy_and_motion": "O 72%"}, {"frequency_cm-1": 581, "symmetry": "A′", "area_percent_of_strongest": 5, "kinetic_energy_and_motion": "O 71%, P 19%"}, {"frequency_cm-1": 583, "symmetry": "A′", "area_percent_of_strongest": 7, "kinetic_energy_and_motion": "O 72%, P 17%"}, {"frequency_cm-1": 608, "symmetry": "A″", "area_percent_of_strongest": 8, "kinetic_energy_and_motion": "O 64%, P 19%"}, {"frequency_cm-1": 613, "symmetry": "A′", "area_percent_of_strongest": 12, "kinetic_energy_and_motion": "O 62%, F 16%, P 16%"}, {"frequency_cm-1": 757, "symmetry": "A″", "area_percent_of_strongest": 3, "kinetic_energy_and_motion": "Be 77%; stretches Be–F"}, {"frequency_cm-1": 763, "symmetry": "A′", "area_percent_of_strongest": 7, "kinetic_energy_and_motion": "Be 73%, O 16%; stretches Be–F"}, {"frequency_cm-1": 773, "symmetry": "A′", "area_percent_of_strongest": 2, "kinetic_energy_and_motion": "Be 75%, O 19%"}, {"frequency_cm-1": 784, "symmetry": "A′", "area_percent_of_strongest": "<1", "kinetic_energy_and_motion": "Be 75%, O 19%"}, {"frequency_cm-1": 797, "symmetry": "A″", "area_percent_of_strongest": "<1", "kinetic_energy_and_motion": "Be 57%, O 37%"}, {"frequency_cm-1": 799, "symmetry": "A″", "area_percent_of_strongest": "<1", "kinetic_energy_and_motion": "Be 66%, O 29%"}, {"frequency_cm-1": 986, "symmetry": "A′", "area_percent_of_strongest": 100, "kinetic_energy_and_motion": "O 98%; stretches P–O"}, {"frequency_cm-1": 1001, "symmetry": "A″", "area_percent_of_strongest": 1, "kinetic_energy_and_motion": "O 74%, P 15%; stretches P–O"}, {"frequency_cm-1": 1005, "symmetry": "A′", "area_percent_of_strongest": 3, "kinetic_energy_and_motion": "O 59%, P 41%; stretches P–O"}, {"frequency_cm-1": 1015, "symmetry": "A′", "area_percent_of_strongest": 4, "kinetic_energy_and_motion": "O 59%, P 41%; stretches P–O"}, {"frequency_cm-1": 1029, "symmetry": "A″", "area_percent_of_strongest": "<1", "kinetic_energy_and_motion": "O 65%, P 27%; stretches P–O"}, {"frequency_cm-1": 1085, "symmetry": "A″", "area_percent_of_strongest": 1, "kinetic_energy_and_motion": "O 58%, P 41%; stretches P–O"}, {"frequency_cm-1": 1102, "symmetry": "A′", "area_percent_of_strongest": 3, "kinetic_energy_and_motion": "O 58%, P 42%; stretches P–O"}, {"frequency_cm-1": 1116, "symmetry": "A″", "area_percent_of_strongest": 3, "kinetic_energy_and_motion": "O 59%, P 40%; stretches P–O"}], "optical_modes_by_where_symmetry_allows_them": {"Raman and infrared": "22A′ + 23A″"}, "mean_electronic_permittivity": 2.71}, "structure": {"cell": {"a": 6.888, "b": 6.891, "c": 9.053, "beta": 111.98}, "sites": [["Ba", "4a", 0, 0.1255, 0], ["Be", "4a", 0.0933, 0.3831, 0.6643], ["P", "4a", 0.4303, 0.1362, 0.8349], ["O", "4a", 0.0075, 0.4354, 0.8029], ["O", "4a", 0.0871, 0.2067, 0.3406], ["O", "4a", 0.2148, 0.1767, 0.7023], ["O", "4a", 0.3985, 0.1256, 0.9951], ["F", "4a", 0.2468, 0.4558, 0.153]], "relaxed_in": "r²SCAN", "starting_structure": "a measured one from the Crystallography Open Database"}, "ground_state": {"method": "r²SCAN", "program": "dft", "energy_above_hull_meV_per_atom": 0, "magnetic_order": "none"}, "notes_on_the_results": {"notes": ["In the vibration at 986 cm⁻¹, with the largest move of an atom taken as 0.1 Å, the first-order changes of length include +0.07 to +0.10 Å for P–O (1.52 to 1.55 Å long, and changing most at 1.55), +0.03 Å for Be–F (1.56 Å long), −0.08 to −0.07 Å for Be–O (1.61 to 1.62 Å long) and −0.03 to −0.02 Å for Ba–O (2.76 to 2.97 Å long, and changing most at 2.76).", "For the three strongest lines, the sites with at least 15% of the kinetic energy are: O4 (32%), O1 (27%), O3 (22%) and O2 (17%) in the A′ line at 986 cm⁻¹; F (35%) and O2 (30%) in the A″ line at 226 cm⁻¹; O1 (26%), O2 (26%) and O3 (21%) in the A′ line at 455 cm⁻¹. An element's sites are numbered in the structure's order.", "Polar modes are given at their transverse frequencies, with only the Raman area that is scattered within about 15 cm⁻¹ of those. Their longitudinal and oblique waves scatter at other frequencies, up to 1155 cm⁻¹, and are left out of the lines, the total and the shares.", "The remaining notes are on the crystal's structure and ground state.", "The crystal's relaxation began in space group P1 with 16 atoms in the primitive cell, and ended within 0.03 Å of the higher symmetry of space group Cc."]}, "run_times": {"this_property": ["r²SCAN DFPT Γ-point phonons, permittivity and Born charges with their ground state (16 atoms, 48 k-points, further k-points of its own for the field's response): 37 s on 16 vCPUs (AMD EPYC).", "r²SCAN DFPT Raman tensors and χ⁽²⁾ with their ground state (16 atoms, 32 k-points, 75-point k-mesh for the density and further k-points of its own for the field's response): 63 s on 16 vCPUs (AMD EPYC).", "Together these used 27 vCPU-minutes."]}}